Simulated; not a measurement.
{"formula": "HfPdPt2", "space_group": "P4/mmm", "property": "optical response and colour of a metal", "method": {"name": "r²SCAN", "program": "dft", "known_error": "In our tests on 21 metals, its reflectance near 633 nm missed the measured one by 4 percentage points in the median, but by 19 to 28 in copper, TiN and AuAl₂, and in an earlier test by 38 in VN."}, "notes": ["The spectrum is that of independent particles, without local fields or spin–orbit coupling. The free electrons' damping isn't calculated, but taken as 0.1 eV. The transitions between bands are smeared by 0.1 eV, and their lifetimes, which would smooth peaks and dips, are left out.", "A reflectance is a flat surface's at normal incidence, and the colour is that of its mirror reflection in daylight. They and ε are means over polarisations. The film is free-standing and has that mean ε, and the sunlight is AM1.5G. The sphere is far smaller than the wavelength, and a value for a range is a mean over photon energy.", "The lowest plasmon is taken as the first energy at which ε₁ rises through zero with an ε₂ under 2, or under 5 if that zero is sharp. The strongest peak of energy loss can lie far higher. Over 8 eV ε₁ often grazes zero, so the plasmon can be many eV wide, and another zero could have counted. Its energy hasn't been tested against measurement."], "values": {"unscreened_plasma_energy_of_free_electrons_eV": 2.49, "polarisation_of_plasmon_and_onset": "none, as they are those of the mean ε", "lowest_plasmon_eV": 22.6, "interband_onset_eV": 0.66, "reflectance_percent": {"450 nm": 61, "550 nm": 60, "633 nm": 60, "650 nm": 59}, "permittivity_at_633_nm": {"ε1": 31, "ε2": 39}, "interband_ε2": {"0.5 eV": 0.1, "0.75 eV": 1.6, "1 eV": 3.6, "1.25 eV": 11, "1.5 eV": 18, "2 eV": 40, "3 eV": 30, "5 eV": 9.8}, "colour_CIELAB": {"L*": 82, "a*": 2, "b*": -1, "C*": 2}, "sunlight_absorbed_by_an_opaque_piece_percent": 45, "daylight_through_a_10_nm_film_percent": 10, "width_of_hyperbolic_range_eV": 0.0, "absorption_of_a_small_sphere_in_water_um2_per_um3": {"400 to 700 nm": 6.3, "700 to 1350 nm": 1.1}, "mean_interband_ε2_from_800_to_2500_nm": 6.7}, "structure": {"cell": {"a": 4.01, "c": 3.973}, "sites": [["Hf", "1a", 0, 0, 0], ["Pd", "1c", 0.5, 0.5, 0], ["Pt", "2e", 0, 0.5, 0.5]], "relaxed_in": "r²SCAN", "starting_structure": "a calculated one from the Open Quantum Materials Database"}, "ground_state": {"method": "r²SCAN", "program": "dft", "energy_above_hull_meV_per_atom": 0, "magnetic_order": "none"}, "notes_on_the_results": {"notes": ["The free electrons' plasma energy is 2.49 eV (2.4 across c and 2.6 along c). The mean ε₁ first rises through zero at 0.44 eV, but with an ε₂ of 6.8 that is too damped to count as a plasmon. The lowest zero that is sharp, or has little loss, is the plasmon at 22.60 eV.", "Up to 8 eV, the mean ε₂ of the transitions between bands has a local peak of 41 at 2.1 eV. It first reaches 1 at 0.66 eV. A clear window, in which it stays under 1 just above the plasmon, is looked for only where the plasmon lies under 5 eV.", "At 633 nm, depending on the polarisation, it reflects 61% across c and 58% along c, a contrast of 3 points.", "The absorption of a small sphere of it in water has no strong, clear peak between 0.5 and 5 eV, but rises to 48 μm² per μm³ by 5 eV. The sphere's plasmon needs ε₁ near −3.5 and a small ε₂.", "From 2.61 eV to 3.05 eV, ε₁ is negative for one polarisation and positive for another, and that is the widest of several such stretches. But to count as hyperbolic it has to be larger in size than ε₂ in both, and no such range is 0.05 eV wide. Within that stretch it comes nearest at 2.70 eV, where ε is 7.9 + 32i across c and −10 + 42i along c."]}, "run_times": {"this_property": ["r²SCAN single point with independent-particle optics (4 atoms, 896 k-points, 448-point k-mesh for the optics, 82 bands, k·p interpolation between the k-points): 49 s on 4 vCPUs (AMD EPYC)."]}}